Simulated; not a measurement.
{"property": "adsorption energy", "adsorbate": "Ru(C6H6)(chd)", "adsorbate_name": "(benzene)(1,3-cyclohexadiene)ruthenium", "adsorbate_formula": "C12H14Ru", "surface": "bare Cu(111)", "series": ["Adsorption of compounds of Ru on bare Cu(111), changing the ligands", "Adsorption of Ru(C6H6)(chd) on the close-packed faces of bare metals, changing the metal", "Adsorption of Ru(C6H6)(chd) on the metals, nitrides and oxides that meet in selective deposition, changing the surface"], "definition": "The energy of the slab with one adsorbate, less those of the relaxed clean slab and the free adsorbate, so that a negative one means binding. It has no zero-point, thermal or spin–orbit term.", "method": "Plane-wave PAW DFT, with a dipole correction and Gaussian smearing of 0.2 eV, extrapolated to none. r²SCAN+rVV10 relaxed the slabs at a cutoff of 570 eV with a shifted 2×2 mesh, and their energies are single points with a shifted 4×4 mesh. rev-vdW-DF2 and vdW-DF2 each relaxed the lowest structure and its references again, with no search of its own (so a looser form may be lower in it) and with the slab scaled to its own lattice, at 510 eV (570 for vdW-DF2). The free adsorbate is in a box, at Γ with 0.01 eV of smearing, relaxed from a conformer that the learned potential OrbMol chose. The DFT code's cutoffs are the middle of a smooth edge, and its single points have its search for lower electronic states. The slab's runs have no spin, and that with the adsorbate was tested for a magnetic state.", "slab": "The slab was cut from the bulk crystal, with 4 atomic layers. The lowest 2 are held at the bulk's places. Its cell has 64 Cu, and one adsorbate on one side, which is 1.14 per nm².", "search": "The learned potential PET-MAD with D3 and another learned potential proposed poses from 240 starts and 48 further moves. DFT took a few steps in 14 trials, and went on to relax 4. The search was for the whole molecule, and didn't look for its reactions, whose products may lie much lower. A further search with PET-MAD, from 80 more starts, let the molecule's ligands slip on its metal, and DFT's trials include its best whole poses. Starts were put in contact, so a barrier may lie between the gas and a structure here.", "known_errors": "Against 16 measured energies of NH₃ and small organic molecules on Cu, Ag, Au and Pt, r²SCAN+rVV10 failed our check. It missed them by 0.22 eV on average (31% of their mean), always binding too strongly, and changes between like cases by 0.22 eV (42%). The other methods' errors in the energies were 11% in rev-vdW-DF2, 34% in vdW-DF2 and 55% in RPBE (4 cases). None of those adsorbates had Ru. Against the RPA on its own structures, on Cu, Ru, Mo and TiN, r²SCAN+rVV10 bound molecules more strongly by 0.42 eV on average (44%, in 38 cases), and atoms and radicals by 0.45 eV (12%, in 17). rev-vdW-DF2 did so by 21% and 13%. In 70 random cases, two searches that were at least as thorough as this one differed by over 0.05 eV in five (by up to 1.2 eV, or about 50%), and in a sixth only one of them found a minimum with the molecule whole. So a lower structure is missed in a few per cent or more. In 25 cases, 1.3 to 2 times the area moved the energy by 0.02 eV on average (1%), and 0.19 at most. On ten metallic faces two more held layers moved CO's and O's energies by 0.06 eV on average (2%), and by 0.13 at most.", "adsorption_energy_eV": {"r²SCAN+rVV10": -0.95, "rev-vdW-DF2": -0.7, "vdW-DF2": -0.55}, "agreement": "The 3 functionals agree on the sign. They span 0.40 eV, or 42% of r²SCAN+rVV10's value.", "log10_of_the_desorption_rate_per_s": {"about": "Only an estimate, which takes the binding energy for the barrier. Its prefactor of 1e16 per second is assumed, and could be off by two or three powers of ten. Each 0.1 eV of error in the energy is about another, and r²SCAN+rVV10 mostly binds too strongly, so the true rate is probably higher, and may lie outside the range. A reaction may come first.", "150 °C": {"r²SCAN+rVV10": 5, "range_over_the_functionals": [5, 9]}, "300 °C": {"r²SCAN+rVV10": 8, "range_over_the_functionals": [8, 11]}}, "in_r²SCAN+rVV10": {"geometry": {"about": "A bond here is a distance within 0.4 Å of the sum of two covalent radii, or 0.3 Å with H, and a partial one within about 0.7 Å.", "binding": "Its C is near enough to the surface's Cu for a long or partial bond.", "bonds_to_the_surface": {"adsorbate C (which had bonds to 2 C, 1 H and 1 Ru) to surface Cu": {"ang": [2.72], "bond_index_ICOBI": [0.03]}}, "height_of_its_lowest_C_over_the_outermost_Cu_ang": 2.74, "its_most_changed_bonds_free_and_adsorbed_ang": {"Ru–C": [[2.211, 2.195], [2.24, 2.249], [2.214, 2.223], [2.128, 2.135]]}, "largest_move_in_the_slab_but_for_H_ang": {"Cu": 0.03}, "shortest_distance_to_its_periodic_images_ang": 5.11}, "parts_of_the_energy_eV": {"straining_the_slab": 0.02, "straining_the_adsorbate": 0.02, "between_its_periodic_images_without_the_slab": -0.01, "joining_the_two_in_those_shapes": -0.98}, "rVV10's_term_within_the_whole_eV": -0.64, "bader_charges_e": {"net_on_the_adsorbate's_atoms": 0.05, "at_its_closest_bonds_before_and_after": {"adsorbate C (which had bonds to 2 C, 1 H and 1 Ru)": [-0.08, -0.12], "surface Cu": [-0.03, 0.03]}}, "dipole_of_the_free_adsorbate_debye": 1.5, "work_function_clean_and_covered_eV": [4.93, 4.0], "d_band_centre_of_the_clean_site_from_the_fermi_level_eV": {"Cu": -2.6}, "structure": {"about": "In Å, from the slab's nearest atom, with z along the outward normal.", "cell_ang": [[10.07, 0.0, 0.0], [-5.035, 8.721, 0.0], [0.0, 0.0, 27.0]], "adsorbate": ["Ru 0.04 -1.44 4.46", "C 1.31 -0.75 2.80", "C 0.09 -0.01 2.72", "C -1.15 -0.71 2.75", "C -1.19 -2.13 2.75", "C 0.03 -2.85 2.76", "C 1.28 -2.17 2.74", "H 2.26 -0.23 2.83", "H 0.10 1.07 2.77", "H -2.07 -0.14 2.79", "H -2.14 -2.66 2.79", "H 0.02 -3.94 2.81", "H 2.20 -2.74 2.79", "C -1.06 -2.97 6.85", "C -1.84 -1.65 6.84", "C -1.06 -0.58 6.10", "C 0.34 -0.43 6.31", "C 1.07 -1.65 6.32", "C 0.26 -2.81 6.11", "H -0.87 -3.30 7.88", "H -1.64 -3.76 6.37", "H -2.81 -1.78 6.36", "H -2.05 -1.31 7.86", "H -1.62 0.34 5.90", "H 0.85 0.53 6.34", "H 2.15 -1.67 6.36", "H 0.79 -3.74 5.92"], "nearest_atoms_of_the_slab": ["Cu 0.00 0.00 0.00", "Cu 1.28 -2.21 0.00", "Cu -1.28 -2.21 -0.01", "Cu -2.53 -0.01 -0.04", "Cu 0.00 -4.40 -0.04", "Cu 2.53 -0.01 -0.03", "Cu 1.26 2.17 -0.03", "Cu 3.79 -2.21 -0.03", "Cu 2.53 -4.39 -0.03", "Cu -3.79 -2.20 -0.03", "Cu -1.26 2.17 -0.03", "Cu -2.52 -4.39 -0.03"]}}, "as_the_other_functionals_relaxed_it": {"rev-vdW-DF2": {"lattice_longer_by_percent": 1.3, "binding": "No atom of it is within bonding distance of the surface, and it has no ordinary hydrogen bond.", "distance_from_its_C_to_Cu_ang": 2.89}, "vdW-DF2": {"lattice_longer_by_percent": 5.4, "binding": "No atom of it is within bonding distance of the surface, and it has no ordinary hydrogen bond.", "distance_from_its_C_to_Cu_ang": 3.41}}, "orbital_levels_from_the_vacuum_eV": {"about": "An empty level within 1.2 eV of the vacuum is left out.", "r²SCAN+rVV10": {"free_adsorbate": {"highest_filled": -4.54}}}, "runs_below": "They are those on the slab with its adsorbate, and any that ran out of memory. The references' had like inputs, and are left out with their warnings. The first steps were stopped after six on purpose, which the DFT code can call a failure.", "run_times": ["relaxations with a learned potential, and not DFT (91 atoms): 27 s on one shared H100.", "search for poses with the learned potential PET-MAD-S 1.6.0 and D3, 2 runs (91 atoms): 1,350 to 1,394 s each on 16 vCPUs (AMD EPYC).", "r²SCAN+rVV10 first steps from several poses in the DFT code, 4 runs (91 atoms): 475 to 1,478 s each on 8 vCPUs (AMD EPYC, Intel Xeon).", "r²SCAN+rVV10 relaxation, 5 runs (91 atoms): 502 to 1,715 s each on 8 vCPUs (AMD EPYC, Intel Xeon).", "r²SCAN+rVV10 single point (91 atoms): 647 s on 32 vCPUs (AMD EPYC).", "rev-vdW-DF2 relaxation (91 atoms): 606 s on 8 vCPUs (Intel Xeon).", "rev-vdW-DF2 single point (91 atoms): 99 s on 16 vCPUs (AMD EPYC).", "vdW-DF2 relaxation (91 atoms): 1,031 s on 8 vCPUs (AMD EPYC).", "vdW-DF2 single point (91 atoms): 149 s on 16 vCPUs (AMD EPYC)."]}